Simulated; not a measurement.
{"formula": "Cs2Th(NO3)6", "space_group": "P2_1/c", "property": "lattice thermal conductivity", "of": {"temperature_K": 600}, "method": {"name": "the phonons' Boltzmann equation with three-phonon, four-phonon and isotope scattering, and wave-like tunnelling between branches, on forces from r²SCAN", "program": "The DFT code, phono3py 4.13 and FourPhonon 1.3, with our own scripts for the force constants", "known_error": "In our tests near 300 K, some in PBEsol, crystals that were too anharmonic for this method or had imaginary modes came out at 0.3 to 4 times the measured value."}, "notes": ["Wavevectors q are in the reciprocal axes of the conventional cell.", "The vibrations are calculated without spin–orbit coupling, which can shift them with such heavy atoms.", "The remaining notes are on the crystal's structure and ground state.", "The gap in r²SCAN is typically 20 to 30% too narrow, by our tests."], "caution": "Some of these results are doubtful; see the notes after them.", "structure": {"cell": {"a": 8.278, "b": 7.236, "c": 15.675, "beta": 120.63}, "sites": [["Cs", "4e", 0.355, 0.2387, 0.3383], ["Th", "2a", 0, 0, 0], ["N", "4e", 0.115, 0.7387, 0.8913], ["N", "4e", 0.2051, 0.7467, 0.1758], ["N", "4e", 0.3353, 0.2444, 0.062], ["O", "4e", 0.0205, 0.6136, 0.3519], ["O", "4e", 0.0309, 0.7303, 0.1147], ["O", "4e", 0.1402, 0.6247, 0.8429], ["O", "4e", 0.1771, 0.7211, 0.9836], ["O", "4e", 0.2263, 0.2309, 0.5956], ["O", "4e", 0.282, 0.6078, 0.6654], ["O", "4e", 0.2955, 0.633, 0.2392], ["O", "4e", 0.3107, 0.0934, 0.0141], ["O", "4e", 0.4536, 0.1449, 0.5725]], "relaxed_in": "r²SCAN", "starting_structure": "a measured one from the Crystallography Open Database"}, "values": {"conductivity_W_per_m_K": null}, "ground_state": {"method": "r²SCAN", "program": "dft", "energy_above_hull_meV_per_atom": 0, "magnetic_order": "none"}, "notes_on_the_results": {"notes": ["The conductivity isn't settled, since at 600 K the calculated widths of its phonons are on average 48.7% of their frequencies, counting none as over 100%, and we trust this perturbation theory only up to 8%. Without four-phonon scattering, whose calculated rates are unsure once they are so high, the mean width would be 8.8%. The fitted force constants give no imaginary phonon.", "The solution itself came to 1.10 W/(m K), as a mean over directions. That and the figures below may be far off, and count as no values. In our tests, crystals that were too anharmonic mostly came out at 0.4 to 0.9 times their measured conductivities, but CuI at 4 times. The force constants were fitted to the forces in 70 randomly displaced supercells, with Born charges found by perturbation theory with r²SCAN.", "By direction, the solution came to 1.08 W/(m K) along a, 1.19 along b and 1.04 along c.", "The heat capacity is 2.28 MJ/(m³ K). In displacements as large as classical thermal motion's, the cubic forces are 18% of the harmonic ones. The strongest bonds set that figure, which says little of a loosely held atom. Over all the modes, most of which carry little heat, the phonons' widths are on average 48.7% of their frequencies, and would be 8.8% without four-phonon scattering. Four-phonon collisions make 56% of the scattering of those that carry the heat.", "Half of the heat is carried by phonons below 19 cm⁻¹, and nine tenths below 61, in a spectrum that reaches 1590 and whose widest gap runs from 250 to 710. Half is carried by free paths of over 0.97 nm, in modes that hold 0.42% of the heat capacity. Half is carried by phonons that are faster than 1.1 km/s, and half by those that live longer than 0.82 ps. These medians follow whichever modes still carry the heat, so more scattering can raise them.", "By frequency, in steps of 25 cm⁻¹ from zero, the shares of the heat are 64, 21, 7, 1, 1, 0, 0, 0, 0 and 4%, with 2% above 250. By branch, counted from the lowest at each wavevector, the first 6 carry 21, 28, 10, 11, 4 and 3%, and the other 156 together 24%.", "These are the 8 modes with the largest shares of the heat on this mesh of 75 wavevectors, each with its number of equivalent wavevectors, its frequency, speed and lifetime, and their joint share: branch 2 at q = (0, 1/5, 0), ×2, 15 cm⁻¹, 1.4 km/s, 3.1 ps, 5.8%; branch 4 at q = (0, 0, 1/3), ×2, 19 cm⁻¹, 2.1 km/s, 1.5 ps, 5.6%; branch 1 at q = (0, 0, 1/3), ×2, 9 cm⁻¹, 1.1 km/s, 5.0 ps, 5.4%; branch 2 at q = (1/5, 0, 0), ×2, 13 cm⁻¹, 1.3 km/s, 2.9 ps, 4.2%; branch 2 at q = (1/5, 0, −1/3), ×2, 13 cm⁻¹, 1.4 km/s, 2.5 ps, 4.0%; branch 3 at q = (1/5, 0, −1/3), ×2, 19 cm⁻¹, 2.1 km/s, 0.94 ps, 3.3%; branch 2 at q = (0, 0, 1/3), ×2, 13 cm⁻¹, 1.4 km/s, 1.6 ps, 2.6%; branch 2 at q = (1/5, 1/5, 0), ×4, 17 cm⁻¹, 1.2 km/s, 1.2 ps, 2.5%. The modes nearest Γ also stand for the longer waves that the mesh misses, so their shares, and those of the lowest frequencies, depend on the mesh. The four-phonon rates are sampled at random, so the lifetime and share of a mode that is scattered mostly that way can be far off.", "It would be 5% higher without four-phonon scattering, the same with one isotope of each element, and the same by relaxation times. Tunnelling between modes gives 97% of it, or 1.1 W/(m K), which is left out of the shares of the heat above. In grains of 100 nm, whose walls scatter every phonon, it is 1.10 W/(m K), or 100% as much. That includes 1.1 W/(m K) of tunnelling, which was calculated again with the walls' scattering added to the modes' widths. Of the heat in those grains, tunnelling aside, half is carried below 19 cm⁻¹ and nine tenths below 62, and the lowest three branches carry 58%. With tunnelling, the conductivity within such a grain is 1.08 W/(m K) along a, 1.19 along b and 1.03 along c. Tunnelling isn't calculated again for the mean values without four-phonon scattering and with one isotope of each element, but is held at 1.1 W/(m K).", "By the fitted force constants, the lowest optical mode at Γ is 23 cm⁻¹, moving the atoms mostly along a, with 34% of its kinetic energy on Cs, 32% on Th and 27% on O; and the lowest mode of the waves that double the cell, at q = (0, 0, 1/2), is 13 cm⁻¹, moving the atoms mostly along a, with 33% of its kinetic energy on Cs, 32% on O and 27% on Th. Under 40 cm⁻¹ the fit can be off by tens of cm⁻¹, and can hide a weak instability. A mode can be low because its atoms are heavy, so these shares needn't show which atom is held most loosely.", "At 600 K its phonons are strongly damped. Heat then also shifts their frequencies, which is left out, and can change the value by a third or more. The widths and the four-phonon share may be too high, and the conductivity too low, since the crystal has stiff bonds, with phonons up to 1590 cm⁻¹, and where such bonds swing, as in a molecular ion, this method can overstate four-phonon scattering.", "In its harmonic spectrum, by frozen waves, a mode at Γ or on the zone's boundary is too soft, beside the calculation's noise, to be sure of its frequency or that it's real."]}, "run_times": {"this_property": ["Drawing of randomly displaced supercells: 9 s on 4 vCPUs (Intel Xeon).", "r²SCAN single point, 74 runs: from 10 s (162 atoms, 2 k-points) to 98 s (270 atoms, 2 k-points) on 16 vCPUs, summing to 42 min.", "r²SCAN DFPT permittivity and Born charges with their ground state (54 atoms, 18 k-points, further k-points of its own for the field's response): 29 s on 16 vCPUs (AMD EPYC).", "phono3py and FourPhonon, phonon Boltzmann transport with three-phonon scattering and randomly sampled four-phonon processes, after a fit of force constants to given forces (54 atoms, 75 three-phonon q-points): 25 min on 16 vCPUs (Intel Xeon).", "Together these used 18 vCPU-hours."]}}